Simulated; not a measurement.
{"formula": "Ca2MgAsP", "space_group": "Cmc2_1", "property": "effective masses", "method": {"name": "r²SCAN without spin–orbit coupling or phonons, as the bare bands' conductivity masses, averaged over each edge's carriers at 300 K", "program": "The DFT code and BoltzTraP2 26.3.1", "known_error": "In our tests against HSE06 with spin–orbit coupling, r²SCAN's mean masses were 8% off for the electrons of 12 semiconductors and 13% off for the holes of nine, which were mostly too light."}, "notes": ["A carrier's mass is the harmonic mean over directions.", "The distance to the next band is the least at one k-point, among the states within 0.1 eV of the edge.", "Coordinates of k are in the reciprocal axes of the conventional cell.", "The remaining notes are on the crystal's structure and ground state.", "The gap in r²SCAN is typically 20 to 30% too narrow, by our tests."], "structure": {"cell": {"a": 4.247, "b": 16.158, "c": 7.083}, "sites": [["Ca", "4a", 0, 0.033, 0], ["Ca", "4a", 0, 0.1985, 0.3265], ["Mg", "4a", 0, 0.4036, 0.1537], ["As", "4a", 0, 0.1766, 0.7508], ["P", "4a", 0, 0.4411, 0.7929]], "relaxed_in": "r²SCAN", "starting_structure": "a calculated one from the Open Quantum Materials Database"}, "values": {"electron_mass_mₑ": 0.4, "electron_masses_by_direction_mₑ": {"along a": 0.18, "along c": 0.93, "along b": 1.0}, "electron_density_of_states_mass_mₑ": 0.54, "effective_density_of_conduction_states_at_300_K_per_cm3": 1e+19, "conduction_bottom_at": "zone-boundary point k = (0, 1, 0)", "distance_to_the_next_conduction_band_eV": 1.01, "hole_mass_mₑ": 0.81, "hole_masses_by_direction_mₑ": {"along c": 0.47, "along b": 1.0, "along a": 1.6}, "hole_density_of_states_mass_mₑ": 1.2, "effective_density_of_valence_states_at_300_K_per_cm3": 3.1e+19, "valence_top_at": "Γ", "distance_to_the_next_valence_band_eV": 0.0}, "ground_state": {"method": "r²SCAN", "program": "dft", "energy_above_hull_meV_per_atom": 11, "magnetic_order": "none"}, "notes_on_the_results": {"notes": ["The remaining notes are on the crystal's structure and ground state.", "The crystal lies 11 meV per atom above another structure of this formula, one from OQMD in space group Cmc2_1 too but with its atoms arranged differently."]}, "run_times": {"this_property": ["r²SCAN single point with band energies, 2 runs (10 atoms, 48 k-points): 11 s (bands at 1 k-point) and 24 s (bands at 51 k-points) on 4 vCPUs (AMD EPYC).", "r²SCAN single point with band energies, 5 runs (10 atoms, 48 k-points): from 15 s (bands at 253 k-points) to 16 s (bands at 320 k-points) on 16 vCPUs (AMD EPYC), summing to 78 s.", "BoltzTraP2, band interpolation and Boltzmann transport (10 atoms, 5 bands, 693 irreducible k-points): 17 s on 4 vCPUs (Intel Xeon).", "Together these used 24 vCPU-minutes."]}}